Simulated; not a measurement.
{"material": "amorphous Ge₂₆Si₁₄Te₆₀", "family": "selector and phase-change alloys", "design": {"base": "Te", "second": "Si", "second_percent": 14, "third": "Ge", "third_percent": 26, "fourth": null, "fourth_percent": 0}, "nominal_atomic_percent": {"Ge": 26.0, "Si": 14.0, "Te": 60.0}, "method": "One cell of this glass, which learned potentials quenched from the melt and DFT then relaxed. One cell's values scatter about the glass's. The melts were cooled under a load, which was chosen to bring six trial glasses near their measured densities. So fast a quench leaves more disorder than a real glass has, and the composition may really crystallise or unmix. VASP then calculated the cells in r²SCAN+rVV10 at one k-point, without spin. A cell counts as relaxed if no force is over 0.15 eV/Å. A learned potential proposes how the ions follow a strain or a field, and directions in which it slides are pinned. That can leave one cell's modulus a fifth too high. The moduli are Voigt's averages, an upper bound. Neighbours are counted within 0.4 Å of the sum of their covalent radii but not across four-membered rings, and their means are over the atoms. The mean bond length averages each kind of bond's median. The formation energy is from the elements' crystals and molecules, whose runs had their own cutoff and k-meshes, with no correction. The electrons' responses are plain r²SCAN's. The spectrum is of independent electrons on a finer mesh, with the empty bands raised by HSE06's shift. Tauc's line is fitted where α is 100,000 to 400,000 per cm. The index is at 1550 nm, from that spectrum alone. The index leaves out the defects' absorption, below the Tauc gap or under 0.25 eV in r²SCAN. A nearly gapless cell's index can be a fifth from the others'.", "check_against_measurements": {"summary": "Against measurements on chalcogenide films and glasses, this method's mean error, and its root-mean-square error in a change, were: density 3% low and 4% (32 cases, and 1 with no value); Young's modulus 14% low and 20% (32 cases); index 7% high and 11% (18 cases); dielectric constant κ 4% high and 24% (8 cases, and 2 with no value); Tauc gap 22% low and 29% (27 cases). Over amorphous materials of all sorts, they were 1% high and 2% for 50 bond lengths, and 1% high and 13% for 53 coordination numbers. Between like materials the Tauc gap did no better than predicting no change. There were too few cases to judge dielectric constant κ. No formation energy or thermal conductivity was compared.", "properties": {"density": {"bar": "met", "least_change_taken_as_resolved": "10%"}, "Young's modulus": {"bar": "missed, with an error in a change of 20%, against a bar of 13% and 44% for predicting no change", "least_change_taken_as_resolved": "22%"}, "refractive index": {"bar": "missed, with an error in a change of 11%, against a bar of 3.5% and 22% for predicting no change", "least_change_taken_as_resolved": "13%"}, "mean bond length": {"bar": "missed, with an error in a change of 2.7% among films, against a bar of 2% and 22% for predicting no change", "least_change_taken_as_resolved": "4%"}, "mean coordination number": {"bar": "missed, with an error in a change of 13% (15% among films), against a bar of 10% and 69% for predicting no change", "least_change_taken_as_resolved": "17%"}}, "failed": {"Tauc gap, between like materials": "an error in a change of 29%, against a bar of 9% and 24% for predicting no change"}}, "atoms_in_the_cell": {"Ge": 26, "Si": 14, "Te": 60}, "density_g_per_cm3": 4.845, "youngs_modulus_gpa": 17.857, "mean_coordination": 2.8, "mean_bond_length_angstrom": 2.589, "formation_energy_ev_per_atom": 0.024, "bulk_modulus_gpa": 14.97, "shear_modulus_gpa": 6.862, "failures": [], "structure_from_the_learned_potential": {"cubic_cell_side_angstrom": 14.952, "positions_angstrom": {"Ge": [[2.497, 4.666, 12.472], [6.898, 1.905, 9.802], [0.239, 2.238, 10.299], [8.077, 2.585, 7.706], [12.893, 11.909, 11.275], [3.769, 4.468, 3.908], [8.522, 6.616, 2.678], [11.383, 12.941, 14.0], [3.654, 6.014, 7.368], [5.378, 1.093, 0.739], [6.773, 14.398, 9.956], [6.034, 13.581, 12.264], [0.327, 4.361, 9.066], [11.12, 6.14, 13.514], [11.075, 11.092, 7.609], [7.333, 8.579, 1.504], [14.494, 11.037, 8.443], [12.729, 10.593, 4.277], [4.409, 7.689, 13.107], [0.611, 4.051, 6.601], [8.041, 14.439, 2.598], [14.897, 2.483, 2.541], [6.049, 9.025, 9.435], [8.06, 12.499, 0.908], [11.083, 1.117, 1.27], [10.781, 3.6, 1.59]], "Si": [[9.935, 4.36, 10.487], [4.631, 13.24, 3.024], [3.559, 0.205, 9.771], [10.764, 9.221, 0.517], [6.744, 5.988, 6.223], [8.259, 9.673, 6.743], [0.445, 6.13, 5.454], [12.555, 4.349, 4.291], [12.16, 3.887, 10.923], [4.355, 9.919, 12.245], [0.787, 12.749, 5.352], [1.399, 11.513, 3.446], [4.684, 4.304, 13.542], [2.7, 14.536, 2.892]], "Te": [[14.55, 9.952, 10.793], [4.706, 8.073, 0.777], [6.231, 6.112, 8.66], [13.884, 2.385, 5.277], [10.441, 14.853, 3.491], [1.163, 13.122, 1.516], [1.436, 7.776, 6.99], [13.793, 13.441, 13.167], [13.596, 0.595, 1.148], [8.589, 9.092, 14.215], [3.407, 13.681, 11.794], [10.12, 3.881, 4.134], [4.404, 2.646, 9.958], [1.799, 11.754, 7.471], [3.115, 1.836, 1.864], [5.035, 14.098, 8.03], [1.172, 0.241, 8.936], [9.567, 11.402, 5.436], [12.702, 4.08, 13.369], [6.595, 10.988, 11.731], [6.366, 14.117, 4.613], [11.283, 11.586, 1.322], [7.516, 1.969, 1.854], [12.896, 6.445, 5.545], [6.743, 3.505, 5.636], [13.092, 9.487, 6.887], [10.42, 11.509, 12.027], [12.751, 13.023, 8.847], [0.02, 9.498, 3.158], [3.087, 3.388, 6.432], [12.697, 1.575, 10.166], [5.333, 13.39, 0.552], [9.228, 13.949, 9.211], [13.299, 13.149, 5.137], [13.263, 4.642, 1.85], [9.217, 5.204, 0.168], [1.998, 0.02, 5.265], [3.857, 10.926, 3.65], [6.106, 5.888, 12.237], [1.903, 6.96, 13.612], [5.849, 10.166, 7.032], [3.375, 9.42, 10.003], [9.164, 0.372, 6.816], [9.41, 9.567, 8.996], [7.345, 10.781, 2.921], [13.21, 5.781, 9.638], [2.287, 5.757, 10.001], [12.589, 8.219, 14.056], [9.922, 4.385, 7.988], [10.819, 7.997, 2.697], [1.05, 2.498, 12.764], [9.856, 0.093, 14.173], [4.815, 6.902, 4.873], [5.038, 5.054, 0.994], [5.167, 1.848, 13.226], [8.304, 2.921, 11.743], [9.895, 6.746, 11.297], [1.461, 5.764, 3.189], [8.778, 7.381, 5.598], [3.23, 10.616, 14.339]]}}, "structure_relaxed_by_dft": {"cubic_cell_side_angstrom": 15.046, "positions_angstrom": {"Ge": [[2.584, 4.734, 12.523], [6.872, 1.924, 9.788], [0.238, 2.238, 10.45], [8.063, 2.686, 7.71], [12.989, 11.977, 11.271], [3.655, 4.569, 3.996], [8.521, 6.624, 2.696], [11.535, 12.928, 14.126], [3.541, 6.143, 7.445], [5.48, 1.121, 0.681], [6.785, 14.5, 9.948], [6.173, 13.683, 12.303], [0.279, 4.342, 9.194], [11.144, 6.119, 13.671], [11.244, 10.99, 7.541], [7.401, 8.619, 1.489], [14.641, 11.13, 8.427], [12.893, 10.62, 4.252], [4.543, 7.726, 13.183], [0.532, 4.075, 6.729], [8.156, 14.469, 2.575], [15.029, 2.564, 2.642], [6.086, 9.07, 9.529], [8.104, 12.559, 0.838], [11.227, 1.086, 1.216], [10.829, 3.57, 1.567]], "Si": [[9.937, 4.388, 10.563], [4.732, 13.359, 3.085], [3.539, 0.177, 9.852], [10.859, 9.219, 0.551], [6.648, 6.055, 6.209], [8.288, 9.722, 6.805], [0.254, 6.174, 5.628], [12.543, 4.313, 4.36], [12.149, 3.878, 11.021], [4.442, 9.966, 12.313], [0.855, 12.885, 5.375], [1.492, 11.67, 3.475], [4.761, 4.322, 13.622], [2.827, 14.697, 2.933]], "Te": [[14.651, 10.024, 10.766], [4.762, 8.164, 0.766], [6.043, 6.101, 8.645], [13.935, 2.391, 5.341], [10.593, 14.879, 3.419], [1.293, 13.289, 1.539], [1.219, 7.973, 7.037], [13.956, 13.372, 13.236], [13.765, 0.703, 1.108], [8.702, 9.16, 14.301], [3.51, 13.791, 11.905], [10.121, 3.82, 4.118], [4.348, 2.624, 10.064], [1.87, 11.933, 7.522], [3.246, 1.884, 1.885], [4.972, 14.204, 8.055], [1.122, 0.207, 9.083], [9.653, 11.43, 5.492], [12.579, 3.95, 13.496], [6.67, 11.027, 11.77], [6.536, 14.181, 4.641], [11.368, 11.591, 1.365], [7.614, 1.931, 1.895], [12.77, 6.404, 5.663], [6.738, 3.571, 5.599], [13.37, 9.476, 6.832], [10.558, 11.522, 12.14], [12.802, 13.032, 8.788], [0.105, 9.671, 3.088], [3.048, 3.508, 6.526], [12.77, 1.581, 10.276], [5.409, 13.48, 0.585], [9.23, 14.063, 9.188], [13.433, 13.162, 5.193], [13.294, 4.66, 1.938], [9.207, 5.23, 0.212], [2.006, 0.104, 5.274], [3.923, 11.044, 3.718], [6.249, 5.911, 12.368], [2.009, 7.072, 13.588], [5.924, 10.325, 7.171], [3.43, 9.534, 10.053], [9.298, 0.534, 6.849], [9.631, 9.478, 8.969], [7.442, 10.842, 2.86], [13.315, 5.813, 9.894], [2.224, 5.842, 10.066], [12.7, 8.154, 14.226], [9.834, 4.571, 8.075], [10.824, 8.019, 2.752], [1.098, 2.596, 12.878], [10.065, 0.047, 14.161], [4.749, 7.009, 4.863], [5.022, 5.083, 0.966], [5.142, 1.836, 13.262], [8.296, 2.91, 11.753], [9.982, 6.773, 11.44], [1.297, 5.82, 3.356], [8.704, 7.458, 5.595], [3.3, 10.673, 14.399]]}}, "run_times": ["melt and quench on a learned NEP in LAMMPS, and an anneal on PET-MAD-S 1.6, 6 runs (100 atoms): 813 to 1,019 s each on 4 vCPUs (AMD EPYC).", "r²SCAN+rVV10 relaxation in VASP, 6 runs (100 atoms): 563 to 2,220 s each on 16 vCPUs (AMD EPYC, Intel Xeon).", "r²SCAN response to a field in VASP, 3 runs (100 atoms): 2,262 to 3,234 s each on 16 vCPUs (AMD EPYC, Intel Xeon).", "r²SCAN+rVV10 force constants in VASP, 3 runs (100 atoms): 664 to 1,184 s each on 16 vCPUs (AMD EPYC).", "r²SCAN+rVV10 elastic constants in VASP, 6 runs (100 atoms): 836 to 1,252 s each on 16 vCPUs (AMD EPYC, Intel Xeon).", "HSE06 levels in VASP, 4 runs (100 atoms): 110 to 237 s each on 16 vCPUs (AMD EPYC, Intel Xeon).", "r²SCAN optical spectrum in VASP, 4 runs (100 atoms): 447 to 585 s each on 16 vCPUs (AMD EPYC).", "r²SCAN response to a field in VASP, with no result: 95 s on 16 vCPUs (AMD EPYC)."]}